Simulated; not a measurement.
{"material": "amorphous Ge₇₂Si₁₅Bi₁₃ oxide", "nominal_atomic_percent": {"Bi": 4.43, "Ge": 24.53, "O": 65.93, "Si": 5.11}, "how_its_cells_were_made": "The learned potential PET-MAD-S 1.6 cooled 6 melts of about 98 atoms (starting temperature 3500 to 4100 K) at 76 to 91 K/ps, with its pressure corrected to DFT's, to 45% of their starting temperature, and then to 300 K in a few ps. VASP, in r²SCAN+rVV10 without spin, then relaxed each glass's atoms and volume at 0 K. Springs kept the hot anions from pairing. So fast a quench leaves more disorder than a real glass has, and the composition may really crystallise or unmix.", "cell": "Number 6 of 6. One cell's values scatter about the glass's.", "atoms_in_the_cell": {"Bi": 4, "Ge": 24, "O": 64, "Si": 5}, "structure": {"method": "A learned potential's quench, last relaxed in r²SCAN+rVV10 by our DFT code.", "cubic_cell_side_angstrom": 11.426, "positions_angstrom": {"Bi": [[3.93, 7.83, 4.83], [9.74, 9.78, 7.45], [7.66, 2.58, 4.85], [8.94, 7.28, 4.62]], "Ge": [[0.16, 3.75, 2.25], [1.28, 7.86, 8.24], [5.47, 5.07, 3.46], [4.08, 3.9, 5.88], [4.07, 0.21, 2.19], [5.7, 9.07, 1.98], [2.64, 2.41, 7.99], [7.89, 1.72, 10.92], [5.34, 2.93, 1.21], [6.51, 4.08, 7.74], [2.54, 5.96, 2.11], [3.29, 6.96, 10.53], [10.21, 6.91, 9.92], [4.45, 4.06, 9.9], [0.81, 0.47, 1.98], [1.41, 5.03, 6.72], [7.54, 6.68, 1.5], [10.05, 10.89, 11.31], [9.3, 4.47, 0.0], [6.83, 11.21, 8.56], [4.62, 10.45, 6.84], [7.79, 6.96, 8.04], [1.66, 11.04, 6.98], [6.35, 10.82, 4.31]], "O": [[6.92, 9.65, 3.14], [3.65, 2.59, 9.4], [3.11, 10.81, 6.06], [10.42, 5.23, 10.31], [1.19, 5.01, 1.58], [1.81, 0.87, 8.18], [0.9, 2.22, 1.92], [4.68, 7.98, 10.35], [6.58, 8.01, 0.89], [0.26, 11.32, 0.43], [9.95, 9.75, 5.11], [6.17, 7.54, 8.2], [5.23, 3.64, 4.6], [2.05, 7.05, 3.48], [6.28, 9.89, 9.59], [7.0, 2.7, 6.85], [3.87, 5.05, 2.67], [4.54, 4.11, 0.2], [9.93, 10.42, 9.67], [3.48, 2.34, 6.46], [10.81, 7.73, 11.3], [11.16, 4.88, 6.36], [0.37, 0.01, 5.89], [0.09, 8.33, 2.23], [9.04, 5.17, 4.77], [5.58, 9.71, 5.55], [9.51, 9.67, 1.05], [5.1, 6.17, 4.87], [7.48, 1.14, 9.35], [1.89, 6.72, 7.08], [6.15, 3.98, 9.45], [2.96, 7.0, 0.79], [5.38, 0.33, 7.68], [9.16, 7.26, 2.0], [9.68, 2.76, 5.45], [11.03, 7.07, 4.53], [11.18, 11.38, 3.29], [4.45, 8.27, 2.89], [11.02, 7.42, 8.46], [4.87, 4.61, 7.28], [1.96, 7.83, 9.82], [10.01, 3.94, 1.51], [8.55, 7.31, 9.58], [11.42, 4.07, 3.93], [9.01, 0.78, 0.41], [7.76, 5.3, 7.53], [1.05, 9.31, 4.44], [1.15, 9.5, 7.67], [1.63, 3.85, 8.0], [2.61, 4.77, 5.45], [4.04, 1.86, 1.66], [6.45, 1.83, 0.44], [4.24, 9.17, 7.99], [8.73, 7.81, 6.83], [2.38, 11.2, 2.34], [4.91, 0.23, 3.74], [7.53, 0.46, 4.9], [4.93, 10.45, 1.2], [3.49, 5.5, 9.6], [6.83, 6.23, 3.02], [8.71, 3.18, 10.46], [6.27, 3.83, 2.36], [7.88, 5.48, 0.3], [7.82, 10.5, 7.35]], "Si": [[11.3, 10.48, 4.63], [0.65, 7.92, 3.69], [10.31, 4.21, 5.13], [5.38, 8.65, 9.07], [10.23, 8.27, 1.27]]}}, "density": {"method": "The volume that VASP's r²SCAN+rVV10 gave after the learned potential's quench.", "known_error": "It was 4% from the measured density (root mean square) in 45 oxide glasses and dense films.", "g_per_cm3": 4.17}, "thermal_conductivity": {"method": "Calculated by the harmonic theory of Allen and Feldman, in r²SCAN+rVV10 without spin, by our plane-wave PAW DFT code. That relaxed the cell's atoms again at its volume, to 0.003 eV/Å, and found its force constants by perturbation theory, at 500 eV and Γ. They were interpolated to 4×4×4 wavevectors, with the long-ranged forces of the Born charges. A mode's diffusivity sums its couplings to the others by the heat flux, and we gave that sum's delta function a Gaussian's standard deviation of 1.1 meV, which is four spacings of the lower half of the modes. The modes have Bose–Einstein statistics, and the structure is frozen at every temperature. Anharmonicity, the long free paths of sound waves, any electrons' heat and a film's interfaces are left out.", "known_error": "It usually reads low, and it failed its check on films. For about 55 bulk oxide glasses at room temperature, it gave a median 0.8 of the measured value, and 0.65 to 1.1 for eight in ten. About a quarter of those were measured as diffusivities, which we multiplied by our own heat capacities. For 19 oxide and nitride films the median was 0.8 too, but that range was 0.5 to 1.6, and it predicted the changes between one laboratory's films no better than assuming none. In–Zn and In–Ga–Zn oxides read 0.45 to 0.75, and no oxide of Hf or Zr could be checked. Other temperatures are nearly unchecked, and the cold values can be much lower still, as Si₃N₄'s was at 100 K.", "at_300_k_w_per_m_k": 0.53, "along_x_y_and_z_at_300_k_w_per_m_k": [0.492, 0.614, 0.484], "by_temperature_w_per_m_k": {"100 K": 0.335, "150 K": 0.419, "200 K": 0.47, "250 K": 0.505, "300 K": 0.53, "400 K": 0.564, "500 K": 0.585, "600 K": 0.599}}, "dielectric_response": {"method": "Perturbation theory in r²SCAN+rVV10 by our DFT code, on a shifted 2×2×2 mesh, with the ions' part from the harmonic modes at Γ. One soft mode can dominate that part in a cell.", "known_error": "These weren't themselves checked against measurements. In 356 oxide cells both constants were a median 2% above those of a method in VASP, whose static constant erred by about 25% against measured oxides. That one was 1.6 to 1.8 times too high for five of nine films with much La or Zr, and only 0.4 to 0.6 of the four highest measured constants, those of Nb₂O₅, SrTa₂O₆, LaLuO₃ and a bismuth borate.", "electronic_dielectric_constant": 2.86, "static_dielectric_constant": 6.65, "mean_born_charges_e": {"Bi": 3.6, "Ge": 3.37, "O": -1.75, "Si": 3.3}}, "run_times": ["r²SCAN+rVV10 relaxation, perturbation theory with a field and Allen–Feldman sums in our DFT code (97 atoms): 557 s on 16 vCPUs (AMD EPYC)."]}